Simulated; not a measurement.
{"step": "Si3H8* → SiH3SiHSiH3* + H*", "covered_by": "Cl*, 14 in the cell, or 9.2 a nm²", "face": "TaSi₂(10-12)", "about": "Part of a network of reactions for the thermal atomic layer deposition of TaSi2 on itself. The slab was cut from the crystal at rev-vdW-DF2's lattice (a = 4.800, c = 6.586 Å), and is 7.6 Å thick, with its lowest 52% of atoms held and Si outermost. In rev-vdW-DF2 it had the lowest surface energy of 24 endings of 6 low-index faces that aren't polar, each in its smallest cell, at chemical potentials midway between those of the film's equilibria with its two neighbouring solids. In rev-vdW-DF2's tests of this slab with Cl, CO and an adatom, a finer k-mesh than the energies' moved an energy of adsorption by up to 0.009 eV (0.6%), a wider cell (where the site was the same) by 0.01 eV (0.7%), and more held layers by 0.06 eV (3.8%), where the percentages are of those energies' mean size.", "method": "Plane-wave PAW DFT in our DFT code. rev-vdW-DF2 made the structures and vibrations, from starts that learned potentials proposed, and r²SCAN+rVV10, optB88-vdW and RPBE are single points on those structures. optB88-vdW is close kin to rev-vdW-DF2, so their agreement shows little. RPBE has no dispersion, so it binds large fragments too weakly, to the slab and to each other. A star marks what is adsorbed. Energies are electronic, with no zero-point energy unless they say so. PET-MAD ran with D3 dispersion. The slab is Ta27Si60, with its lowest 45 atoms held, in a cell of 1.53 nm² by 27.5 Å, with a dipole correction. Its k-mesh is 2×2 shifted for structures and 3×3 shifted for energies, which are extrapolated from a Gaussian smearing of 0.2 eV. Each energy had a search for lower electronic states. rev-vdW-DF2's also tested for a magnet, and the other methods have spin only where it found one. In a bond or a structure the slab's atoms are marked (s) and the layer's (l), and z is from the slab's highest atom under the layer alone. Atoms count as bonded within 1.22 times the sum of their covalent radii plus 0.1 Å, and hollows of different stacking aren't told apart. Wavenumbers are with the slab held still, so by the reduced mass the stretch of a bond to one of its atoms is too low, by up to about half where that atom is much the lighter. The layer is held still too, so the stretch of a heavy atom's bond to one of its light atoms can be several times too low. The layer's copies are spectators, and whatever the equation names is added to them. Every structure has that same count, which stay whole on the slab but are arranged anew, and its energy is taken against the layer alone, as its own search arranged it, which needn't be the lowest way. What is added can squeeze the spectators into the rest of a small cell, which can cost more than on a wide face at this coverage. Only a metal atom that is added, bare or in a complex, may bond to spectators, and not if one of its ligands is their like. Any other bond to one counts as another species, and so as another step. Whether such a layer would form, or last at a process's temperature, isn't tested here. Each reactant and product is at its lowest found, in a cell of its own with the whole layer. But Si3H8* was sought by landing the free molecule, so a lower form may lie behind a barrier. A path may pass through such a form, and the values still count from the given one.", "the_layer_alone_in_rev-vdW-DF2": {"copies_by_their_bonds": {"Cl to 1 Si and 1 Ta": 8, "Cl to 1 Si": 6}, "it_rebuilds_the_face": "It moves atoms of the slab by up to about 1.4 Å."}, "search": "The learned potential PET-MAD began 18 scans and 40 guesses with the bonds half made, tried tops in 112 further arrangements of the spectators, and refined the lowest.", "known_errors": ["Against 15 barriers of small molecules on Ru, Rh, Ir and NiAl, derived from measurements (three are those of functionals that match molecular beams, one of them RPBE), the mean absolute error was 0.41 eV (46% of the mean size) in rev-vdW-DF2, 0.50 (55%) in r²SCAN+rVV10, 0.35 (39%) in optB88-vdW and 0.16 (18%) in RPBE. On average rev-vdW-DF2 put the 7 from the gas 0.56 eV (77%) too low, the 5 splittings on the surface 0.29 eV (31%) too low and the 3 recombinations 0.28 eV (22%) too high. In rev-vdW-DF2, 29 differences between them of over 0.2 eV (0.87 on average) were 58% off, and 86% had the right sign. So rev-vdW-DF2 missed our pass mark (0.2 eV and 25%, with differences under 50% off and 85% right in sign). RPBE met it. Trends between faces are barely tested. No measured case had a halogen, a precursor or a large ligand, or was on Mo or a silicide.", "That check is of clean faces. Among spectators only two values were checked, water's binding among O on Ru and CO's barrier to burning among O on Rh (with 0.44 of a layer, against the measured 0.5), and the mean absolute error was 0.18 eV (20% of the mean size) in rev-vdW-DF2, 0.33 (37%) in r²SCAN+rVV10, 0.18 (21%) in optB88-vdW and 0.27 (30%) in RPBE. These are too few for a pass.", "A lower arrangement may exist. A fragment that is no step's reactant has seldom had such a start.", "Of 161 random states and tops on covered faces, a search twice as long from another seed found one lower by over 0.1 eV for 29 (18%), by 1.12 eV at most, and only a higher one for 25. It found one for 1 of the 2 that had none.", "In 14 random cases with no spin in the narrower cells, VASP's r²SCAN+rVV10 gave the saddles' heights over their two ends within 0.008 eV of this program's on average (1.0% of their mean size), and 0.04 eV at worst."], "outcome": "Its barrier is unknown, which doesn't show that the step is slow. At the top that was found, a spectator had reacted or been pushed off, or an atom of the slab had left its site. That may mean that the layer leaves it no room or reacts with it, or only that the search failed.", "reaction_energy_eV": {"covered": {"rev-vdW-DF2": 0.68, "r²SCAN+rVV10": 0.81, "optB88-vdW": 0.81, "RPBE": 1.75, "range": "1.07 eV, 106% of their mean size (0.13 eV without RPBE)", "signs": "agree"}, "clean": {"rev-vdW-DF2": -0.8, "r²SCAN+rVV10": -0.89, "optB88-vdW": -0.71, "RPBE": -0.53}}, "notes": ["Si3H8* is bound differently on the clean face (Si to 1 Si and 2 Ta; H to 1 Ta (×2)), so the two faces' values are of unlike states."], "doubts": ["Some of these results are doubtful; see the notes after them."], "notes_on_the_results": {"doubts": ["Si3H8*, with the layer, moves an atom of the slab by about 1.41 Å, so it doesn't simply lie on the face as that was cut.", "In rev-vdW-DF2 1 of 6 starts of Si3H8* didn't stay as they were. The lowest of those became SiH3SiH2SiH2* + H*, 0.64 eV above the given state, which may be short-lived.", "On PET-MAD 15 of 56 starts of Si3H8* broke up, so it may split where it reaches the slab, as most of those starts put it in a ready hole in the layer. Its state is only the lowest that stayed whole.", "In rev-vdW-DF2 3 of 4 starts of Si3H8* on the clean face didn't stay as they were. The lowest of those became SiH3SiH2* + SiH2* + H*, 0.81 eV below the given state, which may be short-lived.", "On PET-MAD 12 of 48 starts of Si3H8* on the clean face broke up, so it may split as it lands. Its state is only the lowest that stayed whole.", "H*, with the layer, moves an atom of the slab by about 1.41 Å, so it doesn't simply lie on the face as that was cut.", "SiH3SiHSiH3*, with the layer, moves an atom of the slab by about 1.61 Å, so it doesn't simply lie on the face as that was cut.", "In rev-vdW-DF2 1 of 5 starts of SiH3SiHSiH3* on the clean face didn't stay as they were. The lowest of those became SiH3SiH* + SiH3*, 0.28 eV below the given state, which may be short-lived.", "The layer itself may not last. In rev-vdW-DF2 a structure of it in which one of the slab's atoms left its site lay 0.32 eV lower, and was set aside."]}, "run_times": ["a search for a fragment's layers with the learned potential PET-MAD (108 atoms): 3,490 s on 16 vCPUs (AMD EPYC).", "anneals by molecular dynamics, and relaxations with a learned potential, and not DFT (101 atoms): 125 s on one shared H100.", "relaxations with a learned potential, and not DFT (101 atoms): 1 s on one shared H100.", "rev-vdW-DF2 relaxation of a slab in our DFT code, 4 runs (101 atoms): 120 to 196 s each on 16 vCPUs (AMD EPYC).", "rev-vdW-DF2 single point on a slab in our DFT code, with a search for lower electronic states, 4 runs (101 to 112 atoms): 53 to 532 s each on 16 vCPUs (AMD EPYC).", "a search for a fragment's poses with the learned potential PET-MAD (98 atoms): 548 s on 16 vCPUs (AMD EPYC).", "a search for a step's saddles with the learned potential PET-MAD, 2 runs (98 to 112 atoms): 2,086 to 2,921 s each on 16 vCPUs (AMD EPYC).", "a search for a fragment's poses among spectators with the learned potential PET-MAD (112 atoms): 1,061 s on 16 vCPUs (AMD EPYC).", "rev-vdW-DF2 search for a saddle and its ends in our DFT code, with the learned potential PET-MAD choosing the steps (112 atoms): 2,659 s on 16 vCPUs (AMD EPYC).", "r²SCAN+rVV10 single point on a slab in our DFT code, with a search for lower electronic states, 2 runs (101 to 112 atoms): 284 to 291 s each on 16 vCPUs (AMD EPYC).", "optB88-vdW single point on a slab in our DFT code, with a search for lower electronic states, 2 runs (101 to 112 atoms): 117 to 249 s each on 16 vCPUs (AMD EPYC, Intel Xeon).", "RPBE single point on a slab in our DFT code, with a search for lower electronic states, 2 runs (101 to 112 atoms): 89 to 97 s each on 16 vCPUs (AMD EPYC).", "rev-vdW-DF2 force constants of an adsorbate by finite differences in our DFT code, 2 runs (112 atoms): 999 to 1,607 s each on 16 vCPUs (Intel Xeon)."]}